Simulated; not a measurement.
{"formula": "Ba3InS4Cl", "space_group": "I4/mcm", "property": "the band gap in LAK, TASK, mTASK or HLE17, semilocal stand-ins for a hybrid", "method": {"name": "a meta-GGA made for gaps, starting from the crystal as relaxed in r²SCAN+rVV10", "program": "VASP 6.6.1", "settings": {"functional": "HLE17"}, "run_in": "HLE17", "in_general": "Each meta-GGA is self-consistent on the ground state's structure and magnetic order, without spin–orbit coupling. Against measured gaps, our mean signed errors for s–p semiconductors and for insulators over 4.5 eV were: TASK +0.1 and −0.5 eV, mTASK +0.4 and +0.5, LAK −0.2 and −2.4, HLE17 −0.3 and −1.7, and r²SCAN −0.6 and −2.5. All were low for oxides with empty d shells, and TASK averaged −0.7 in oxides and fluorides. VASP gives the levels, and our own scripts find the band edges. Any check in GPAW calls Libxc through a wrapper of our own for LAK and HLE17, and makes some of its PAW files afresh.", "caveats": ["HLE17's authors scaled its exchange and correlation empirically, partly to match semiconductors' measured band gaps, and this crystal may have been among those used."]}, "structure": {"cell": {"a": 8.335, "c": 14.435}, "sites": [["Ba", "4a", 0, 0, 0.25], ["Ba", "8h", 0.1533, 0.6533, 0], ["In", "4b", 0, 0.5, 0.25], ["S", "16l", 0.1597, 0.6597, 0.3574], ["Cl", "4c", 0, 0, 0]], "relaxed_in": "r²SCAN+rVV10", "starting_structure": "a measured one from the Crystallography Open Database"}, "values": {"band_gap_in_HLE17_in_eV": 3.43, "excess_of_the_least_direct_gap_over_the_band_gap_in_HLE17_in_eV": 0.04}, "notes_on_the_results": {"notes": ["Band gap in HLE17, by VASP, on the structure that r²SCAN+rVV10 gave: 3.43 eV, indirect, from Γ to the zone-boundary point k = (0, 0, 1). The least direct gap is 3.47 eV, at the zone-boundary point k = (0, 0, 1). Here k is in the reciprocal axes of the conventional cell.", "Band gap in r²SCAN+rVV10 itself, by our DFT code in the ground state: 3.26 eV, indirect, from Γ to the zone-boundary point k = (0, 0, 1)."]}, "run_times": {"this_calculation": ["VASP, HLE17 ground state and band-edge search (18 atoms, 16 k-points): 13 min on 16 vCPUs (Intel Xeon)."]}}